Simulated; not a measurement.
{"formula": "C12H10MgO5S", "space_group": "C2/c", "property": "point defect", "of": {"defect": "N on O's site", "site": ["O", "8f", 0.0213, 0.2396, 0.9747]}, "method": {"name": "r²SCAN+rVV10 supercell at one k-point, searched from several starting structures in PBEsol, corrected for its size, and set against HSE06's band edges", "program": "VASP 6.6.1, with our DFT code for the band edges and the permittivity, our DFT code for the search for higher spins, and pydefect 0.10.1 for the correction", "known_error": "Twenty-four acceptors' levels were 0.26 eV from measured ones on average, and mostly too deep; formation energies were 0.5 eV off for Schottky and Frenkel pairs, nearly all in halides, and a like calculation of neutral oxygen vacancies was 0.8 eV off."}, "notes": ["The remaining notes are on the crystal's structure and ground state.", "The gap in r²SCAN+rVV10 is typically 20 to 30% too narrow, by our tests."], "caution": "Some of these results are doubtful; see the notes after them.", "structure": {"cell": {"a": 12.557, "b": 18.567, "c": 5.943, "beta": 113.77}, "sites": [["Mg", "4e", 0, 0.0246, 0.25], ["H", "8f", 0.0173, 0.1642, 0.1398], ["H", "8f", 0.0685, 0.3651, 0.4327], ["H", "8f", 0.1364, 0.1075, 0.7157], ["H", "8f", 0.1946, 0.3123, 0.1996], ["H", "8f", 0.2361, 0.4464, 0.5176], ["C", "8f", 0.1206, 0.335, 0.8118], ["C", "8f", 0.1325, 0.3721, 0.6192], ["C", "8f", 0.1893, 0.0739, 0.0919], ["C", "8f", 0.2024, 0.1124, 0.9011], ["C", "8f", 0.2033, 0.3427, 0.0522], ["C", "8f", 0.2264, 0.4174, 0.6665], ["O", "4e", 0, 0.1319, 0.25], ["O", "8f", 0.0213, 0.2396, 0.9747], ["O", "8f", 0.0985, 0.0308, 0.0469], ["S", "4e", 0, 0.721, 0.25]], "relaxed_in": "r²SCAN+rVV10", "starting_structure": "a measured one from the Crystallography Open Database"}, "values": {"host_band_gap_eV": 4.18, "stable_charges": null, "transition_levels": [{"charges": "0/-1", "above_valence_band_eV": 1.62, "below_conduction_band_eV": 2.56}], "formation_energy_with_fermi_level_at_valence_band_top_eV": {"0": 3.18, "-1": 4.8}, "formation_energy_with_fermi_level_in_mid_gap_eV": 2.71, "growth_for_these_energies": {"chemical_potentials_from_elements_at_0_K_eV": {"N": -1.03, "O": -2.56}, "in_equilibrium_with": ["the phases into which the crystal would decompose, in its place", "elemental C", "N₂ gas at 1000 K and 1 bar", "solid CH₄ from the Materials Project", "solid H₂O from the Materials Project"]}, "unpaired_electrons": {"0": 1, "-1": 0}, "capture_of_a_carrier": {"charge_before": 0, "captures": "electron", "zero_phonon_line_eV": 2.56, "relaxation_energy_eV": 0.77, "mean_phonon_energy_meV": 113, "huang_rhys_factor": null, "classical_barrier_to_nonradiative_capture_eV": null, "emission_peak_if_radiative_eV": 1.79, "emission_width_at_300_K_eV": 0.7}}, "ground_state": {"method": "r²SCAN+rVV10", "program": "our DFT code", "energy_above_hull_meV_per_atom": 212, "magnetic_order": "none"}, "notes_on_the_results": {"notes": ["Charges from +1 to −1 were calculated, in a supercell of 116 atoms whose images lie 11.4 Å apart. There, at one mean-value k-point, away from Γ, VASP relaxed eleven defect structures with PBEsol, and then, with r²SCAN+rVV10, the best at each charge that the defect held. A relaxation stops, often at its first step in the second functional, once it is predicted to gain under 4 meV more in the first or 8 meV in the second, and that gain is counted. One that runs out of steps may have up to 50 meV left. The size correction (after Kumagai and Oba) uses a static permittivity of 3.4 to 4.6 by axis. Of three sites it is on the one that is lowest at a charge of −1, by 0.13 and 0.30 eV in PBEsol. Its other charges were started only there, and on another site its levels may differ.", "Aligned by the mean electrostatic potential, HSE06's valence-band top lies 0.39 eV below r²SCAN+rVV10's, and its conduction-band bottom 0.34 eV above r²SCAN+rVV10's, whose gap is 3.45 eV with the supercell's settings. Unless it is said below, a deep level stays put while those edges move, so its depth changes by that edge's shift.", "At a charge of −1, it has 1 H at 1.39 Å and 1 S at 1.45 Å, where O had 1 S at 1.45 Å and 1 H at 1.72 Å. At a charge of 0, with one unpaired electron and 69% of the atoms' spin on one N, it has 1 S at 1.52 Å and 1 H at 1.68 Å, where O had 1 S at 1.45 Å and 1 H at 1.72 Å.", "By these energies the crystal can't form from H₂ and O₂ at 1000 K and 1 bar (−0.71 eV for H and −1.10 eV for O), so, of the growths that its competing phases allow, the one that needs the least of those gases is taken, whether or not it is the best. These energies put the crystal 212 meV per atom above its competing phases of other formulas, so it is taken as level with them, which narrows the chemical potentials' range or fixes them.", "Where a closed shell's last filled and first empty orbitals lay close in energy and were at least partly localised, our DFT code relaxed it in r²SCAN+rVV10 both without spin and as a triplet. For the charge of +1, where they lay 0.09 eV apart, the triplet puts a hole into the valence band, and so isn't counted as a state of the defect; its total energy is 0.22 eV lower than the closed shell's. With the true, wider gap the defect might hold such a triplet, so the spin at +1 is unsure in r²SCAN+rVV10. No state with opposed spins and no net moment was sought.", "For the charge of +1 the higher spin is passed over only for how its spread carriers are counted. With the true, wider gap the defect might hold them otherwise than in r²SCAN+rVV10, and that spin might then be the lower. So the energy at a charge of +1 turns on that, and isn't settled. That leaves the list of stable charges unsettled.", "At a charge of 0 the defect can capture an electron from the conduction-band bottom, which frees 2.56 eV. The atoms then move, by 2.9 amu^½ Å in mass-weighted distance, and give 0.77 eV to phonons, so the emission peaks at 1.79 eV. Of that relaxation, 0.17 eV is the correction for the cell's size, mostly for the ions' polarisation beyond it. The motion and its forces are only those within the cell. By the forces that set off that motion, the phonons' mean energy is 113 meV. That makes the band 0.69 eV wide at half its height in the cold, and 0.70 eV at 300 K. The classical barrier to capture and the Huang–Rhys factor are too sensitive to the small forces that were left on the initial structure to be given. Any error in HSE06's gap passes into these energies. Stiff modes rule the phonons' mean energy, and far softer ones the atoms' motion, so a Huang–Rhys factor made from that energy couldn't be trusted. The electron is taken from its band's edge, though by this method it first traps itself in this crystal, by perhaps 0.25 eV, which would lower the zero-phonon line by as much. In our tests in GaN, this method's emission peaks were 0.15 to 0.9 eV too low.", "At a charge of +1 at least one starting structure didn't settle, or rearranged the whole cell, and is left out.", "This method gives each carrier all of its band edge's move from r²SCAN to HSE06, or none of it, though a carrier may really take a part. Carriers in a wide orbital are given all of it, which raises the calculated state by 0.8 eV at a charge of +1, and may be too much. So the energy at a charge of +1 turns on that, and isn't settled.", "No growth is in equilibrium with so unstable a crystal. Its own atoms' chemical potentials are on average 0.21 eV higher than those that are used, and one element's may be many times that, which would shift the formation energies, but not the levels.", "Only the nearest neighbours are listed, so longer bonds may be left out. HSE06 often makes so wide a gap too narrow, by a few tenths of an eV or, in the widest, by over 2 eV, so levels may lie further from one edge or both than is given, and one just inside the true gap may be missed. The edges' error also passes into the formation energies of charged states, and of those with a shallow or localised carrier.", "With two or more holes, this defect may have a lower structure than the search found, since the atoms around it can then bond or move in more ways than were tried. So the values that this is likeliest to change aren't given, and the others are for the structures that were found."]}, "run_times": {"this_property": ["Our DFT code, r²SCAN single point, 2 runs (58 atoms): 7 s (16 k-points) and 17 s (72 k-points) on 16 vCPUs (AMD EPYC).", "Our DFT code, r²SCAN single point with band energies, 3 runs (58 atoms, 16 k-points): from 14 s (bands at 25 k-points) to 50 s (bands at 64 k-points) on 16 vCPUs, summing to 91 s.", "Our DFT code, HSE06 single point with band energies (58 atoms, 10 k-points, bands at 6 k-points): 4.1 min on 16 vCPUs (AMD EPYC).", "Our DFT code, r²SCAN single point with band energies (58 atoms, 45 k-points, bands at 4 k-points): 13 s on 16 vCPUs (AMD EPYC).", "Our DFT code, r²SCAN DFPT Γ-point phonons, permittivity and Born charges with their ground state (58 atoms, 16 k-points, further k-points of its own for the field's response): 2.2 min on 16 vCPUs (AMD EPYC).", "pydefect, finite-size charge corrections, 13 runs: 2 to 4 s each on 4 vCPUs, summing to 37 s.", "Our DFT code, r²SCAN+rVV10 relaxation of a supercell's atoms, to compare its spins, 2 runs (116 atoms, 1 k-point): 3.4 min (4 steps) and 6.3 min (spin-polarised, 6 steps) on 4 vCPUs (Intel Xeon).", "Its runs, timed or not, include those on the perfect crystal, and any on an element, but not those behind its hull of competing phases."]}}